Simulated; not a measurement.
{"formula": "SrLaMgTaO6", "space_group": "F-43m", "property": "elastic stiffness", "method": {"name": "r²SCAN, from the stresses under small strains with the atoms relaxed, at 0 K", "program": "dft", "known_error": "In our tests of r²SCAN on semiconductors and insulators without moments, the bulk modulus was typically 6% from the measured one (167 crystals), and the shear modulus 4%, mostly too high (57)."}, "notes": ["The values leave out spin–orbit coupling.", "The remaining notes are on the crystal's structure and ground state.", "In a wide-gap oxide of Ti, V, Nb, Ta, Mo or W, the gap in r²SCAN is typically 0 to 15% below the measured edge of absorption, by our tests."], "caution": "Some of these results are doubtful; see the notes after them.", "values": {"bulk_modulus_GPa": null, "shear_modulus_GPa": null, "young_modulus_GPa": null, "poisson_ratio": null, "elastically_stable": null, "elastic_constants_GPa": null, "density_g_per_cm3": 6.96}, "structure": {"cell": {"a": 7.956}, "sites": [["Sr", "4a", 0, 0, 0], ["La", "4b", 0.5, 0.5, 0.5], ["Mg", "4c", 0.25, 0.25, 0.25], ["Ta", "4d", 0.75, 0.75, 0.75], ["O", "24g", 0.5029, 0.25, 0.25]], "relaxed_in": "r²SCAN", "starting_structure": "a calculated one from the Alexandria database"}, "ground_state": {"method": "r²SCAN", "program": "dft", "energy_above_hull_meV_per_atom": 56, "magnetic_order": "none"}, "notes_on_the_results": {"notes": ["A strain of about 1% moves atoms by up to 0.22 Å, too far for the stresses to be taken as linear in it, so there are no reliable elastic constants. The crystal is very soft along that motion, or unstable. Atoms of the site La move furthest, one of them roughly along b, under the strain ε₂ = +1%, ε₅ = +1.5%.", "A linear fit to the stresses all the same gives, in GPa, C₁₁ = 225, C₁₂ = 63.8, C₄₄ = 87.5 (atoms relaxed under strains of about 1%). Hill's mean of those gives a bulk modulus of 118 GPa and a shear modulus of 84.7 GPa. These numbers may be far off, and don't count as results.", "The remaining notes are on the crystal's structure and ground state.", "The crystal lies 56 meV per atom above another structure of this formula, one from the Materials Project in space group Pc."]}, "run_times": {"this_property": ["r²SCAN relaxation in a fixed cell for the elastic constants, 2 runs (10 atoms, 5×5×5 k-mesh, 8 steps): 42 to 54 s each on 4 vCPUs (Intel Xeon)."]}}